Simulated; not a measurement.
{"formula": "CdPtF6", "space_group": "R-3", "property": "spin–orbit splittings at the band edges", "method": {"name": "r²SCAN with spin–orbit coupling", "program": "dft", "known_error": "In our tests on 11 semiconductors with no atom heavier than tellurium, r²SCAN's split-off energies were typically 5% under the measured ones (in Carrier and Wei, arXiv:cond-mat/0403409), while its gaps are usually too narrow, and its spin splittings have had only one test against measurement (Sakano et al., arXiv:1205.3005)."}, "notes": ["The bands, and so the gap, were made self-consistent with spin–orbit coupling, with no atom moved.", "The crystal has an inversion, which with time reversal keeps every level twofold, so no band's spins are split.", "Coordinates of k are in the reciprocal axes of the conventional cell.", "The remaining notes are on the crystal's structure and ground state.", "In our tests on compounds of Rh, Ir, Pd, Pt or Au with oxygen or a halogen, the gap in r²SCAN was typically 30 to 50% narrower than HSE06's, which may itself be too wide.", "With spin–orbit coupling a gap in r²SCAN is usually too narrow, so it needn't be nearer the real one than the gap without."], "caution": "Some of these results are doubtful; see the notes after them.", "structure": {"cell": {"a": 5.105, "c": 14.668}, "sites": [["Cd", "3a", 0, 0, 0], ["Pt", "3b", 0, 0, 0.5], ["F", "18f", -0.0114, 0.3019, 0.578]], "relaxed_in": "r²SCAN", "starting_structure": "a measured one from the Crystallography Open Database"}, "values": {"r²SCAN_gap_without_the_coupling_eV": 2.83, "r²SCAN_gap_with_the_coupling_eV": 2.65, "valence_top_at": "Γ", "conduction_bottom_at": "zone-boundary point k = (0, 0.5, 1)", "valence_spin_splitting_meV": 0, "valence_spin_splitting_coefficient_α_eV_Å": 0, "conduction_spin_splitting_meV": 0, "conduction_spin_splitting_coefficient_α_eV_Å": 0}, "ground_state": {"method": "r²SCAN", "program": "dft", "energy_above_hull_meV_per_atom": 0, "magnetic_order": "none"}, "notes_on_the_results": {"notes": ["Without the coupling, the valence edge at the zone-boundary point k = (0, 0.5, 1) has three levels within 466 meV. With it, the second pair of levels there lies 557 meV lower than the first, and the third 907 meV lower. The closest fit to one threefold level has a split-off energy of 654 meV, with the reverse of the coupling's sign in p orbitals. That doesn't count as a value, since levels so far apart may be unrelated, and fit by chance.", "Without the coupling, the conduction edge isn't a threefold level that lies clear of the other bands, so it gets no split-off energy."]}, "run_times": {"this_property": ["r²SCAN+SOC single point with band energies (8 atoms, 98 k-points, with a search for the band edges over many further k-points): 5 s on 16 vCPUs (AMD EPYC)."]}}